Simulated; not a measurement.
{"subject": "Diffusion of La along the Σ11 (113)[1-10] symmetric tilt boundary of Cu (fcc)", "series": ["Solutes and the host's own atoms diffusing along the Σ11 (113)[1-10] symmetric tilt boundary of Cu (fcc), in which the moving element changes", "Diffusion of La along grain boundaries of Cu (fcc), in which the boundary changes", "Diffusion of La along the Σ11 (113)[1-10] symmetric tilt boundary of metals, in which the host changes"], "method": "Plane-wave PAW r²SCAN, at a cutoff of 450 eV, with no spin–orbit coupling, zero-point energy, tunnelling or entropy. The periodic cell has 176 sites and one defect, 9.8 Å from its images. Its size is fixed, as are the atoms at its second boundary, 12.0 Å away. The perfect crystal's cell has 108 sites, and meshes that are about as dense. A learned potential proposed the defect's forms and the hops between them, some of several atoms at once, within about 4.5 Å of the boundary. An optimiser of ours then relaxed on r²SCAN's forces the forms that might be lowest, and the forms and saddles of the lowest routes, aiming at 0.03 eV/Å, on 4 k-points and with a Gaussian smearing of 0.25 eV. Those runs had no spin. Hops in which atoms pass from site to site in a ring round the cell were left out. Each relaxed hop was traced from end to end, in steps that move no atom by more than about 1 Å, so a short one may have no points but its ends and its top. No frequencies were calculated. Each energy is a single point on 30 k-points, with a search for lower electronic states, extrapolated from a smearing of 0.15 eV. There the program solves a few k-points and interpolates to the rest, and the search's trials take a coarser mesh. The other methods are such single points on r²SCAN's deciding structures, on 30 k-points, scaled to their own volume of Cu: PBEsol (360 eV, lengths × 0.9964) and RPBE (360 eV, lengths × 1.0269). Lengths, charges and moments are r²SCAN's. A route is a chain of hops that carries La on without end, at least partly along the named direction, and its migration barrier is its highest point over that defect's lowest form. A guest and its vacancy or extra atom travel together, within about half the cell's width, so routes on which they part are left out. Each activation energy counts from the lowest state in its own cell, so where the boundary binds the mover it can have a higher one than the crystal and still carry more. An activation energy adds the cost of forming that defect from the lowest state of La in the same cell, with the host's atoms taken from or given to the perfect crystal.", "known_errors": "In random cases without a gap, a second search, twice as hard and on another potential, changed the easiest direction's value by 0.03 eV on average (2% of the mean value), and by over 0.1 eV in 4 of 32, and the other direction's by 0.02 eV on average (1% of the mean value), and by over 0.1 eV in 3 of 32. In tests, mostly of metals' grain boundaries, a new search in a cell of about twice the area changed the easiest direction's value by 0.15 eV on average (8% of the mean value), and by over 0.1 eV in 7 of 12, and the other direction's by 0.13 eV on average (6% of the mean value), and by over 0.1 eV in 3 of 11. One ordered boundary or interface at 0 K isn't a real one, which is more disordered and has many routes.", "lab_check": "This sort missed its lab check, of activation energies in metals. Differences between guests in one metal were off by 0.41 eV, or 148% of their measured size. Differences between metals' self-diffusion were off by 0.50 eV, or 54% of their measured size. Most guests' measurements are of the triple product, which includes segregation, and were compared with the route's top over the guest in the perfect crystal. The median of three of our higher-energy boundaries stood for a polycrystal. Each was taken in its easiest direction, though a real polycrystal needs the harder ones too.", "clean_boundary": {"method": "r²SCAN", "crystal": "fcc", "sigma": 11, "disorientation_deg": 50.48, "energy_J_m2": 0.348, "excess_volume_A": 0.14, "work_of_separation_J_m2": 3.36, "roomiest_hole_radius_A": 1.92, "roomiest_hole_radius_in_the_bulk_A": 1.79, "repeat_in_coincidence_cells": 1, "found_by": "A search of 2,376 trials on interatomic potentials, ranked by the learned PET-MAD, varied the grains' slide, the boundary's number of atoms and its repeat, at the crystal's composition. r²SCAN relaxed the lowest candidates, and this is the lowest of those that ended soundly, or the simplest that ties with it."}, "doubts": ["Some of these results are doubtful; see the notes after them."], "in_the_perfect_crystal": [{"defect": "La on a site", "searched": {"PET-MAD": {"starts": 5, "forms": 1}, "r²SCAN": {"forms": 1}}, "forms": [{"form": "A", "La": {"neighbours_A": {"Cu": [2.72, 2.72, 2.72, 2.72, 2.72, 2.72, 2.72, 2.72, 2.72, 2.72, 2.72, 2.73]}, "next_atom_beyond_those_A": 3.56, "Voronoi_volume_A3": 14.3, "from_the_nearest_Cu_site_A": 0.0, "Bader_charge_e": 1.11}, "over_the_lowest_form_eV": {"r²SCAN": 0.0}}], "lowest_form_over_the_lowest_state_of_La_here_eV": {"r²SCAN": 0.19, "PBEsol": 0.05, "RPBE": 0.14}}, {"defect": "La in place of Cu, with one Cu vacancy", "searched": {"PET-MAD": {"starts": 20, "forms": 6, "paths": 8}, "r²SCAN": {"forms": 2, "paths": 1}}, "forms": [{"form": "A", "La": {"neighbours_A": {"Cu": [2.58, 2.58, 2.58, 2.58, 2.91, 2.91, 2.91, 2.91]}, "next_atom_beyond_those_A": 3.31, "Voronoi_volume_A3": 17.0, "from_the_nearest_Cu_site_A": 1.26, "Bader_charge_e": 1.3}, "emptiest_Cu_site_before_it_was_emptied": {"neighbours_A": {"Cu": [2.53, 2.53, 2.53, 2.53, 2.53, 2.53, 2.53, 2.53, 2.53, 2.53, 2.53, 2.53]}, "next_atom_beyond_those_A": 3.58, "Voronoi_volume_A3": 11.4}, "nearest_atom_to_that_site_now_A": 1.27, "La_to_that_A": 1.27, "over_the_lowest_form_eV": {"r²SCAN": 0.0}}, {"form": "B", "La": {"neighbours_A": {"Cu": [2.71, 2.71, 2.72, 2.72, 2.72, 2.73, 2.73, 2.74, 2.74, 2.74, 2.75, 2.75]}, "next_atom_beyond_those_A": 3.54, "Voronoi_volume_A3": 14.4, "from_the_nearest_Cu_site_A": 0.04, "Bader_charge_e": 1.12}, "emptiest_Cu_site_before_it_was_emptied": {"neighbours_A": {"Cu": [2.53, 2.53, 2.53, 2.53, 2.53, 2.53, 2.53, 2.53, 2.53, 2.53, 2.53, 2.53]}, "next_atom_beyond_those_A": 3.58, "Voronoi_volume_A3": 11.4}, "nearest_atom_to_that_site_now_A": 2.31, "La_to_that_A": 4.34, "over_the_lowest_form_eV": {"r²SCAN": 1.26}}], "lowest_form_over_the_lowest_state_of_La_here_eV": {"r²SCAN": 0.0, "PBEsol": 0.0, "RPBE": 0.0}, "main_hops": [{"hop": 1, "between_forms": ["A", "B"], "atoms_that_move_A": [["Cu", 2.3], ["La", 1.23]], "La_at_the_top": {"neighbours_A": {"Cu": [2.66, 2.66, 2.68, 2.71, 2.72, 2.74, 2.79, 2.79, 2.8, 2.81, 2.81, 2.86]}, "next_atom_beyond_those_A": 3.36, "Voronoi_volume_A3": 14.7, "Bader_charge_e": 1.16}, "top_over_its_two_ends_eV": {"r²SCAN": [1.33, 0.06]}, "top_over_the_lowest_form_eV": {"r²SCAN": 1.33}}], "lowest_route_in_any_direction": {"hops_in_a_repeat": 4, "repeat_A": 2.53, "highest_hop": 1, "migration_barrier_eV": {"r²SCAN": 1.33, "PBEsol": 1.3, "RPBE": 1.12}}}, {"defect": "La as an interstitial, or on a site beside an interstitial Cu atom", "not_calculated": "The learned potential put this defect's forms, and any routes that it found, over 1 eV above another's."}], "at_the_boundary": [{"defect": "La on a site", "searched": {"PET-MAD": {"starts": 21, "forms": 5}, "r²SCAN": {"forms": 2}}, "forms": [{"form": "A", "La": {"height_A": 0.91, "neighbours_A": {"Cu": [2.55, 2.72, 2.73, 2.74, 2.77, 2.77, 2.81, 2.81, 2.83, 2.87, 2.87]}, "next_atom_beyond_those_A": 3.27, "Voronoi_volume_A3": 15.4, "from_the_nearest_Cu_site_A": 0.31, "Bader_charge_e": 1.21}, "over_the_lowest_form_eV": {"r²SCAN": 0.0}}, {"form": "B", "La": {"height_A": 0.0, "neighbours_A": {"Cu": [2.69, 2.7, 2.71, 2.71, 2.76, 2.76, 2.76, 2.76, 2.87, 2.87, 2.87, 2.87]}, "next_atom_beyond_those_A": 3.45, "Voronoi_volume_A3": 15.2, "from_the_nearest_Cu_site_A": 0.17, "Bader_charge_e": 1.18}, "over_the_lowest_form_eV": {"r²SCAN": 0.03}}], "lowest_form_over_the_lowest_state_of_La_here_eV": {"r²SCAN": 1.31, "PBEsol": 1.21, "RPBE": 1.15}}, {"defect": "La in place of Cu, with one Cu vacancy", "searched": {"PET-MAD": {"starts": 142, "forms": 79, "paths": 168}, "r²SCAN": {"forms": 9, "paths": 11, "further_tops_looked_at": 7}}, "forms": [{"form": "A", "La": {"height_A": 0.0, "neighbours_A": {"Cu": [2.64, 2.75, 2.75, 2.9, 2.9, 2.9, 2.9, 3.13, 3.13, 3.14, 3.14, 3.21, 3.21, 3.32, 3.32]}, "next_atom_beyond_those_A": 3.52, "Voronoi_volume_A3": 17.8, "from_the_nearest_Cu_site_A": 1.2, "Bader_charge_e": 1.4}, "emptiest_Cu_site_before_it_was_emptied": {"height_A": 1.19, "neighbours_A": {"Cu": [2.39, 2.49, 2.51, 2.51, 2.51, 2.51, 2.53, 2.53, 2.57, 2.59, 2.59]}, "next_atom_beyond_those_A": 3.48, "Voronoi_volume_A3": 11.8}, "nearest_atom_to_that_site_now_A": 1.2, "La_to_that_A": 1.2, "over_the_lowest_form_eV": {"r²SCAN": 0.0}}, {"form": "B", "La": {"height_A": 0.45, "neighbours_A": {"Cu": [2.52, 2.64, 2.64, 2.88, 2.88, 2.96, 2.97, 3.06, 3.07]}, "next_atom_beyond_those_A": 3.25, "Voronoi_volume_A3": 17.9, "from_the_nearest_Cu_site_A": 1.17, "Bader_charge_e": 1.37}, "emptiest_Cu_site_before_it_was_emptied": {"height_A": 1.19, "neighbours_A": {"Cu": [2.39, 2.49, 2.51, 2.51, 2.51, 2.51, 2.53, 2.53, 2.57, 2.59, 2.59]}, "next_atom_beyond_those_A": 3.48, "Voronoi_volume_A3": 11.8}, "nearest_atom_to_that_site_now_A": 1.4, "La_to_that_A": 1.4, "over_the_lowest_form_eV": {"r²SCAN": 0.99}}, {"form": "C", "La": {"height_A": 0.55, "neighbours_A": {"Cu": [2.55, 2.59, 2.71, 2.71, 2.9, 2.99, 3.07, 3.12, 3.13]}, "next_atom_beyond_those_A": 3.27, "Voronoi_volume_A3": 18.2, "from_the_nearest_Cu_site_A": 1.21, "Bader_charge_e": 1.37}, "emptiest_Cu_site_before_it_was_emptied": {"height_A": 0.0, "neighbours_A": {"Cu": [2.53, 2.53, 2.57, 2.57, 2.57, 2.57, 2.57, 2.57, 2.59, 2.59, 2.59, 2.59]}, "next_atom_beyond_those_A": 3.6, "Voronoi_volume_A3": 12.1}, "nearest_atom_to_that_site_now_A": 1.41, "La_to_that_A": 1.41, "over_the_lowest_form_eV": {"r²SCAN": 1.43}}, {"form": "D", "La": {"height_A": 0.86, "neighbours_A": {"Cu": [2.53, 2.72, 2.76, 2.77, 2.78, 2.8, 2.83, 2.84, 2.87, 2.89, 2.92, 3.18]}, "next_atom_beyond_those_A": 3.32, "Voronoi_volume_A3": 15.7, "from_the_nearest_Cu_site_A": 0.36, "Bader_charge_e": 1.24}, "emptiest_Cu_site_before_it_was_emptied": {"height_A": 1.19, "neighbours_A": {"Cu": [2.39, 2.49, 2.51, 2.51, 2.51, 2.51, 2.53, 2.53, 2.57, 2.59, 2.59]}, "next_atom_beyond_those_A": 3.48, "Voronoi_volume_A3": 11.8}, "nearest_atom_to_that_site_now_A": 2.15, "La_to_that_A": 4.91, "over_the_lowest_form_eV": {"r²SCAN": 2.18}}], "lowest_form_over_the_lowest_state_of_La_here_eV": {"r²SCAN": 0.0, "PBEsol": 0.0, "RPBE": 0.0}, "main_hops": [{"hop": 1, "between_forms": ["one that isn't listed", "C"], "atoms_that_move_A": [["Cu", 2.53], ["Cu", 2.3], ["La", 1.36]], "La_at_the_top": {"height_A": 0.94, "neighbours_A": {"Cu": [2.61, 2.7, 2.75, 2.78, 2.83, 2.91, 2.94, 2.95, 2.97, 3.03, 3.03, 3.15, 3.18, 3.23]}, "next_atom_beyond_those_A": 3.79, "Voronoi_volume_A3": 16.8, "Bader_charge_e": 1.3}, "top_over_the_lowest_form_eV": {"r²SCAN": 2.14}}, {"hop": 2, "between_forms": ["A", "D"], "atoms_that_move_A": [["Cu", 2.52], ["Cu", 2.26], ["La", 0.86]], "La_at_the_top": {"height_A": 0.86, "neighbours_A": {"Cu": [2.53, 2.72, 2.76, 2.77, 2.78, 2.8, 2.83, 2.84, 2.87, 2.89, 2.92, 3.18]}, "next_atom_beyond_those_A": 3.32, "Voronoi_volume_A3": 15.7, "Bader_charge_e": 1.24}, "top": "Its higher end, as no barrier was found between the two.", "top_over_its_two_ends_eV": {"r²SCAN": [2.18, 0.0]}, "top_over_the_lowest_form_eV": {"r²SCAN": 2.18}}, {"hop": 3, "between_forms": ["D", "C"], "atoms_that_move_A": [["Cu", 2.08], ["La", 1.13]], "La_at_the_top": {"height_A": 0.74, "neighbours_A": {"Cu": [2.54, 2.68, 2.74, 2.77, 2.85, 2.87, 2.93, 2.95, 3.01, 3.03, 3.03, 3.03]}, "next_atom_beyond_those_A": 3.34, "Voronoi_volume_A3": 16.5, "Bader_charge_e": 1.3}, "top_over_its_two_ends_eV": {"r²SCAN": [0.04, 0.79]}, "top_over_the_lowest_form_eV": {"r²SCAN": 2.22}}, {"hop": 4, "between_forms": ["B", "one that isn't listed"], "atoms_that_move_A": [["Cu", 2.58], ["Cu", 2.36], ["Cu", 2.29], ["La", 1.0]], "La_at_the_top": {"height_A": 0.21, "neighbours_A": {"Cu": [2.66, 2.72, 2.73, 2.77, 2.78, 2.79, 2.81, 2.84, 2.89, 2.9, 2.9, 2.93]}, "next_atom_beyond_those_A": 3.34, "Voronoi_volume_A3": 15.7, "Bader_charge_e": 1.24}, "top_over_the_lowest_form_eV": {"r²SCAN": 2.5}}, {"hop": 5, "between_forms": ["one that isn't listed", "one that isn't listed"], "atoms_that_move_A": [["Cu", 2.43], ["La", 1.24]], "La_at_the_top": {"height_A": 0.03, "neighbours_A": {"Cu": [2.68, 2.71, 2.73, 2.74, 2.77, 2.79, 2.8, 2.84, 2.85, 2.87, 2.93, 2.98, 3.24, 3.3]}, "next_atom_beyond_those_A": 3.68, "Voronoi_volume_A3": 15.6, "Bader_charge_e": 1.23}, "top_over_the_lowest_form_eV": {"r²SCAN": 2.5}}, {"hop": 6, "between_forms": ["B", "A"], "atoms_that_move_A": [["Cu", 2.66], ["Cu", 2.62], ["Cu", 2.22], ["La", 1.2]], "La_at_the_top": {"height_A": 0.63, "neighbours_A": {"Cu": [2.64, 2.75, 2.75, 2.75, 2.77, 2.78, 2.87, 2.89, 2.91, 3.01, 3.05, 3.07, 3.19]}, "next_atom_beyond_those_A": 3.43, "Voronoi_volume_A3": 16.1, "Bader_charge_e": 1.28}, "top_over_its_two_ends_eV": {"r²SCAN": [1.52, 2.51]}, "top_over_the_lowest_form_eV": {"r²SCAN": 2.51}}], "lowest_route_along_[1-10]": {"hops_in_a_repeat": 6, "repeat_A": {"[1-10]": 2.53, "[33-2]": 0.0}, "highest_hop": 3, "migration_barrier_eV": {"r²SCAN": 2.22, "PBEsol": 2.26, "RPBE": 1.93}}, "lowest_route_along_[33-2]": {"hops_in_a_repeat": 6, "repeat_A": {"[1-10]": 1.26, "[33-2]": 4.19}, "highest_hop": 6, "migration_barrier_eV": {"r²SCAN": 2.51, "PBEsol": 2.56, "RPBE": 2.17}}}, {"defect": "La as an interstitial, or on a site beside an interstitial Cu atom", "not_calculated": "The learned potential put this defect's forms, and any routes that it found, over 1 eV above another's."}], "result": {"in the perfect crystal": {"carried_in_r²SCAN_by": "La in place of Cu, with one Cu vacancy", "activation_energy_eV": {"r²SCAN": 1.33, "PBEsol": 1.3, "RPBE": 1.12}}, "along [1-10]": {"carried_in_r²SCAN_by": "La in place of Cu, with one Cu vacancy", "activation_energy_eV": {"r²SCAN": 2.22, "PBEsol": 2.26, "RPBE": 1.93}}, "along [33-2]": {"carried_in_r²SCAN_by": "La in place of Cu, with one Cu vacancy", "activation_energy_eV": {"r²SCAN": 2.51, "PBEsol": 2.56, "RPBE": 2.17}}, "segregation_energy_eV_negative_if_bound": {"r²SCAN": -1.94, "PBEsol": -1.96, "RPBE": -1.71}, "easiest_top_over_the_lowest_state_in_the_perfect_crystal_eV": {"r²SCAN": 0.28, "PBEsol": 0.3, "RPBE": 0.23}, "easiest_direction_less_the_perfect_crystal_eV": {"r²SCAN": 0.89, "PBEsol": 0.96, "RPBE": 0.82}, "agreement": "The methods agree on the sign. In r²SCAN, PBEsol and RPBE the activation energy is higher along the boundary. They span 0.14 eV, or 15% of the largest.", "with_the_segregation_energy_counted": {"about": "That difference plus the segregation energy is the change in the activation energy of the flux of La, while it's dilute and in equilibrium with the perfect crystal. A strongly bound one soon fills its sites, and then gains less.", "easiest_direction_less_the_perfect_crystal_eV": {"r²SCAN": -1.04, "PBEsol": -1.0, "RPBE": -0.89}, "agreement": "The methods agree on the sign. In r²SCAN, PBEsol and RPBE that flux has a lower activation energy along the boundary. They span 0.15 eV, or 14% of the largest."}, "log10_rates": {"about": "The common logarithm of (kT/h) exp(−E/kT), per second, with that activation energy as E. The prefactor is assumed, and entropies and correlation are left out, so it may be off by a few powers of ten.", "at_100_C": {"easiest direction": {"r²SCAN": -17.1, "PBEsol": -17.6, "RPBE": -13.2, "spread": 4.4}, "perfect crystal": {"r²SCAN": -5.1, "PBEsol": -4.7, "RPBE": -2.2, "spread": 2.9}}, "at_400_C": {"easiest direction": {"r²SCAN": -3.5, "PBEsol": -3.8, "RPBE": -1.3, "spread": 2.5}, "perfect crystal": {"r²SCAN": 3.2, "PBEsol": 3.4, "RPBE": 4.8, "spread": 1.6}}}}, "structures": {"of": "La in place of Cu, with one Cu vacancy, at the boundary, relaxed in r²SCAN", "cell_A": [[5.0567, -8.3857, 0.0], [5.0567, 8.3857, 0.0], [0.0, 0.0, 24.0057]], "boundary_at_z_A": 12.0, "symbols": "Cu Cu Cu Cu Cu Cu Cu Cu Cu Cu Cu Cu Cu Cu Cu Cu Cu Cu Cu Cu Cu Cu Cu Cu Cu Cu Cu Cu Cu Cu Cu Cu Cu Cu Cu Cu Cu Cu Cu Cu Cu Cu Cu Cu Cu Cu Cu Cu Cu Cu Cu Cu Cu Cu Cu Cu Cu Cu Cu Cu Cu Cu Cu Cu Cu Cu Cu Cu Cu Cu Cu Cu Cu Cu Cu Cu Cu Cu Cu Cu Cu Cu Cu Cu Cu Cu Cu Cu Cu Cu Cu Cu Cu Cu Cu Cu Cu Cu Cu Cu Cu Cu Cu Cu Cu Cu Cu Cu Cu Cu Cu Cu Cu Cu Cu Cu Cu Cu Cu Cu Cu Cu Cu Cu Cu Cu Cu Cu Cu Cu Cu Cu Cu Cu Cu Cu Cu Cu Cu Cu Cu Cu Cu Cu Cu Cu Cu Cu Cu Cu Cu Cu Cu Cu Cu Cu Cu Cu Cu Cu Cu Cu Cu Cu Cu Cu Cu Cu Cu Cu Cu Cu Cu Cu La", "lowest_form_A": [[3.16, 2.12, 0.0], [1.9, 0.2, 1.2], [1.9, 0.2, 22.81], [5.69, 2.12, 0.0], [4.42, 0.2, 1.2], [4.42, 0.2, 22.81], [6.95, 6.31, 0.0], [5.69, 4.39, 1.2], [5.69, 4.39, 22.81], [6.95, -2.08, 0.0], [5.69, -4.0, 1.2], [5.69, -4.0, 22.81], [8.22, 2.12, 0.0], [6.95, 0.2, 1.2], [6.95, 0.2, 22.81], [9.48, 6.31, 0.0], [8.22, 4.39, 1.2], [8.22, 4.39, 22.81], [9.48, -2.08, 0.0], [8.22, -4.0, 1.2], [8.22, -4.0, 22.81], [10.75, 2.12, 0.0], [9.48, 0.2, 1.2], [9.48, 0.2, 22.81], [1.9, 2.47, 2.2], [0.64, 0.57, 3.33], [3.16, 2.86, 4.38], [1.91, 0.96, 5.47], [1.91, 3.26, 6.55], [0.66, 1.36, 7.62], [3.16, 3.64, 8.74], [1.92, 1.7, 9.85], [0.44, 1.75, 12.0], [3.16, 3.64, 15.27], [1.92, 1.7, 14.16], [0.66, 1.36, 16.38], [1.91, 3.26, 17.45], [1.91, 0.96, 18.53], [3.16, 2.86, 19.63], [0.64, 0.57, 20.68], [1.9, 2.47, 21.8], [4.42, 2.47, 2.2], [3.16, 0.57, 3.33], [5.69, 2.85, 4.36], [4.43, 0.95, 5.47], [4.43, 3.24, 6.53], [3.16, 1.36, 7.62], [5.71, 3.61, 8.63], [4.42, 1.72, 9.75], [4.55, 3.95, 10.79], [3.4, 1.75, 12.0], [4.55, 3.95, 13.22], [4.43, 1.72, 14.26], [5.72, 3.61, 15.37], [3.16, 1.36, 16.38], [4.43, 3.24, 17.48], [4.43, 0.95, 18.54], [5.69, 2.85, 19.64], [3.16, 0.57, 20.68], [4.42, 2.47, 21.8], [5.69, 6.66, 2.2], [4.43, 4.76, 3.32], [6.96, 7.04, 4.37], [5.69, 5.14, 5.46], [5.7, 7.43, 6.51], [4.43, 5.52, 7.62], [6.97, 7.8, 8.63], [5.71, 5.88, 9.76], [5.74, 8.09, 10.77], [4.43, 6.24, 12.0], [5.74, 8.09, 13.23], [5.71, 5.88, 14.24], [6.97, 7.8, 15.37], [4.43, 5.52, 16.38], [5.7, 7.43, 17.5], [5.69, 5.14, 18.54], [6.96, 7.04, 19.64], [4.43, 4.76, 20.68], [5.69, 6.66, 21.8], [5.69, -1.72, 2.2], [4.43, -3.62, 3.32], [6.96, -1.34, 4.36], [5.7, -3.24, 5.47], [5.71, -0.96, 6.52], [4.45, -2.86, 7.62], [6.97, -0.57, 8.69], [5.7, -2.46, 9.82], [5.64, -0.12, 10.78], [4.46, -2.14, 12.0], [5.64, -0.12, 13.23], [5.7, -2.46, 14.19], [6.97, -0.57, 15.32], [4.46, -2.86, 16.39], [5.71, -0.96, 17.48], [5.7, -3.24, 18.54], [6.96, -1.34, 19.64], [4.43, -3.62, 20.68], [5.69, -1.72, 21.81], [6.96, 2.47, 2.2], [5.69, 0.57, 3.32], [8.23, 2.85, 4.36], [6.96, 0.95, 5.46], [6.97, 3.23, 6.5], [5.7, 1.33, 7.61], [8.23, 3.61, 8.64], [6.97, 1.73, 9.77], [6.98, 3.99, 10.79], [5.77, 2.09, 12.0], [6.98, 3.99, 13.21], [6.98, 1.73, 14.24], [8.23, 3.61, 15.37], [5.71, 1.33, 16.4], [6.97, 3.23, 17.51], [6.96, 0.95, 18.55], [8.23, 2.85, 19.64], [5.69, 0.57, 20.68], [6.96, 2.47, 21.8], [8.22, 6.66, 2.2], [6.96, 4.76, 3.32], [9.49, 7.04, 4.36], [8.23, 5.14, 5.46], [8.23, 7.43, 6.51], [6.97, 5.52, 7.6], [9.49, 7.82, 8.64], [8.23, 5.88, 9.76], [8.21, 8.09, 10.78], [6.98, 6.21, 12.0], [8.22, 8.09, 13.23], [8.23, 5.88, 14.24], [9.49, 7.82, 15.37], [6.97, 5.52, 16.41], [8.24, 7.43, 17.5], [8.24, 5.14, 18.54], [9.49, 7.04, 19.64], [6.96, 4.76, 20.68], [8.22, 6.66, 21.8], [8.22, -1.72, 2.2], [6.96, -3.62, 3.32], [9.49, -1.34, 4.36], [8.22, -3.24, 5.47], [8.22, -0.96, 6.52], [6.97, -2.85, 7.65], [9.51, -0.57, 8.64], [8.24, -2.46, 9.82], [8.31, -0.12, 10.78], [6.98, -1.67, 12.0], [8.32, -0.13, 13.23], [8.24, -2.46, 14.19], [9.52, -0.57, 15.37], [6.97, -2.85, 16.35], [8.23, -0.96, 17.48], [8.22, -3.24, 18.54], [9.49, -1.34, 19.64], [6.96, -3.62, 20.68], [8.22, -1.72, 21.81], [9.49, 2.47, 2.2], [8.22, 0.57, 3.32], [10.76, 2.86, 4.38], [9.49, 0.95, 5.47], [9.5, 3.24, 6.53], [8.23, 1.33, 7.61], [10.78, 3.64, 8.74], [9.52, 1.73, 9.75], [9.4, 3.96, 10.79], [8.19, 2.09, 12.0], [9.4, 3.96, 13.22], [9.53, 1.72, 14.26], [10.79, 3.64, 15.27], [8.24, 1.33, 16.4], [9.51, 3.24, 17.48], [9.49, 0.95, 18.54], [10.76, 2.86, 19.63], [8.22, 0.57, 20.68], [9.48, 2.47, 21.8], [1.92, 4.08, 12.0]], "top_of_the_easiest_route_A": [[3.16, 2.12, 0.0], [1.9, 0.2, 1.2], [1.9, 0.2, 22.81], [5.69, 2.12, 0.0], [4.42, 0.2, 1.2], [4.42, 0.2, 22.81], [6.95, 6.31, 0.0], [5.69, 4.39, 1.2], [5.69, 4.39, 22.81], [6.95, -2.08, 0.0], [5.69, -4.0, 1.2], [5.69, -4.0, 22.81], [8.22, 2.12, 0.0], [6.95, 0.2, 1.2], [6.95, 0.2, 22.81], [9.48, 6.31, 0.0], [8.22, 4.39, 1.2], [8.22, 4.39, 22.81], [9.48, -2.08, 0.0], [8.22, -4.0, 1.2], [8.22, -4.0, 22.81], [10.75, 2.12, 0.0], [9.48, 0.2, 1.2], [9.48, 0.2, 22.81], [1.89, 2.47, 2.2], [0.62, 0.56, 3.31], [3.15, 2.85, 4.36], [1.89, 0.94, 5.44], [1.88, 3.24, 6.51], [0.62, 1.33, 7.58], [3.16, 3.59, 8.65], [1.92, 1.5, 9.66], [0.77, 1.06, 12.42], [1.99, 4.24, 13.73], [2.02, 1.83, 14.32], [3.33, 3.65, 15.51], [0.69, 1.39, 16.46], [1.94, 3.28, 17.55], [1.93, 0.99, 18.59], [3.19, 2.88, 19.67], [0.64, 0.59, 20.7], [1.91, 2.48, 21.82], [4.42, 2.47, 2.19], [3.16, 0.56, 3.31], [5.68, 2.84, 4.34], [4.43, 0.94, 5.44], [4.42, 3.22, 6.48], [3.17, 1.33, 7.56], [5.68, 3.57, 8.62], [4.43, 1.69, 9.77], [4.49, 3.92, 10.79], [3.49, 1.78, 12.09], [4.46, 4.0, 13.22], [4.5, 1.78, 14.3], [5.78, 3.69, 15.35], [3.22, 1.37, 16.47], [4.51, 3.28, 17.56], [4.47, 0.98, 18.58], [5.72, 2.88, 19.68], [3.18, 0.58, 20.7], [4.43, 2.48, 21.82], [5.68, 6.66, 2.19], [4.41, 4.76, 3.31], [6.94, 7.03, 4.35], [5.67, 5.13, 5.44], [5.66, 7.41, 6.48], [4.39, 5.5, 7.59], [6.93, 7.72, 8.56], [5.65, 5.81, 9.72], [5.68, 7.98, 10.68], [4.42, 6.2, 11.97], [5.76, 6.03, 14.17], [6.97, 7.88, 15.38], [4.5, 5.62, 16.4], [5.72, 7.49, 17.52], [5.72, 5.19, 18.57], [6.98, 7.07, 19.67], [4.44, 4.78, 20.69], [5.7, 6.67, 21.82], [5.68, -1.72, 2.19], [4.42, -3.63, 3.31], [6.94, -1.35, 4.36], [5.68, -3.25, 5.46], [5.68, -0.97, 6.52], [4.4, -2.86, 7.6], [6.94, -0.57, 8.68], [5.62, -2.42, 9.78], [5.68, -0.17, 10.81], [4.45, -2.08, 12.03], [5.64, -0.09, 13.22], [5.66, -2.33, 14.26], [7.01, -0.49, 15.31], [4.44, -2.79, 16.42], [5.73, -0.9, 17.47], [5.72, -3.2, 18.55], [6.98, -1.31, 19.64], [4.44, -3.6, 20.69], [5.7, -1.72, 21.81], [6.95, 2.47, 2.18], [5.68, 0.56, 3.31], [8.21, 2.84, 4.34], [6.95, 0.94, 5.45], [6.94, 3.21, 6.48], [5.7, 1.32, 7.61], [8.18, 3.6, 8.63], [6.99, 1.71, 9.8], [6.87, 3.97, 10.78], [5.87, 2.09, 12.03], [7.03, 4.03, 13.2], [7.05, 1.76, 14.22], [8.25, 3.68, 15.39], [5.75, 1.4, 16.41], [7.0, 3.29, 17.52], [6.99, 0.99, 18.55], [8.24, 2.88, 19.68], [5.71, 0.59, 20.7], [6.96, 2.48, 21.83], [8.21, 6.66, 2.19], [6.95, 4.76, 3.31], [9.48, 7.04, 4.35], [8.21, 5.13, 5.44], [8.21, 7.41, 6.48], [6.93, 5.48, 7.55], [9.45, 7.83, 8.64], [8.14, 5.94, 9.72], [8.19, 8.12, 10.81], [6.97, 6.21, 11.97], [8.05, 8.14, 13.24], [8.23, 5.95, 14.25], [9.48, 7.89, 15.36], [6.99, 5.6, 16.41], [8.25, 7.48, 17.52], [8.24, 5.19, 18.57], [9.51, 7.07, 19.65], [6.97, 4.78, 20.7], [8.23, 6.67, 21.81], [8.21, -1.72, 2.19], [6.94, -3.63, 3.32], [9.46, -1.35, 4.35], [8.2, -3.25, 5.46], [8.19, -0.97, 6.51], [6.93, -2.87, 7.65], [9.46, -0.58, 8.61], [8.2, -2.46, 9.8], [8.25, -0.18, 10.8], [6.99, -1.86, 12.13], [8.48, -0.09, 13.19], [8.37, -2.31, 14.25], [9.57, -0.48, 15.36], [7.01, -2.8, 16.37], [8.25, -0.91, 17.48], [8.26, -3.2, 18.54], [9.5, -1.31, 19.65], [6.97, -3.6, 20.68], [8.22, -1.71, 21.81], [9.48, 2.47, 2.19], [8.21, 0.56, 3.31], [10.74, 2.85, 4.36], [9.47, 0.94, 5.45], [9.45, 3.22, 6.48], [8.22, 1.32, 7.61], [10.69, 3.6, 8.62], [9.54, 1.71, 9.83], [9.19, 4.1, 10.8], [8.42, 2.11, 12.04], [9.55, 4.05, 13.27], [9.58, 1.81, 14.31], [10.73, 3.66, 15.5], [8.27, 1.39, 16.42], [9.5, 3.28, 17.56], [9.5, 0.99, 18.58], [10.77, 2.88, 19.67], [8.23, 0.59, 20.7], [9.49, 2.48, 21.82], [1.68, 3.71, 11.26]]}, "notes_on_the_results": {"doubts": ["For La in place of Cu, with one Cu vacancy, at the boundary: its highest hop along [33-2] moves 4 atoms at once, by 8.7 Å in all, in a cell only 9.8 Å wide, so its barrier may depend on that width."]}, "run_times": ["search for forms and paths on the learned potential PET-MAD, 19 runs (107 to 176 atoms): 2 to 2,202 s each on 8 vCPUs (AMD EPYC, Intel Xeon).", "search for forms and paths on the learned potential PET-MAD, 3 runs (175 to 177 atoms): 106 to 4,694 s each on 16 vCPUs (AMD EPYC, Intel Xeon).", "force constants on the learned potential PET-MAD, from which DFT's optimiser starts, 10 runs (175 to 176 atoms): 53 to 225 s each on 8 vCPUs (AMD EPYC, Intel Xeon).", "r²SCAN relaxations of forms, paths and saddles in the DFT code, 14 runs (175 to 176 atoms): 23 to 113 s each on one H100.", "r²SCAN single point, with a search for lower electronic states, in the DFT code, 16 runs (107 to 176 atoms): 35 to 82 s each on one H100.", "PBEsol stresses of the perfect crystal, for its lattice, in the DFT code (1 atoms): 4 s on 16 vCPUs (AMD EPYC).", "PBEsol single point, with a search for lower electronic states, in the DFT code, 7 runs (175 to 176 atoms): 28 to 34 s each on one H100.", "RPBE stresses of the perfect crystal, for its lattice, in the DFT code (1 atoms): 5 s on 16 vCPUs (AMD EPYC).", "RPBE single point, with a search for lower electronic states, in the DFT code, 7 runs (175 to 176 atoms): 29 to 39 s each on one H100.", "r²SCAN single point, with a search for lower electronic states, in the DFT code, 2 runs (108 to 176 atoms): 371 to 789 s each on 16 vCPUs (AMD EPYC).", "PBEsol single point, with a search for lower electronic states, in the DFT code (176 atoms): 521 s on 16 vCPUs (AMD EPYC).", "RPBE single point, with a search for lower electronic states, in the DFT code (176 atoms): 469 s on 16 vCPUs (AMD EPYC).", "r²SCAN relaxations of forms, paths and saddles in the DFT code, 4 runs (107 to 108 atoms): 243 to 534 s each on 8 vCPUs (AMD EPYC 9755).", "PBEsol single point, with a search for lower electronic states, in the DFT code, 4 runs (107 to 108 atoms): 311 to 814 s each on 8 vCPUs (AMD EPYC, AMD EPYC 9755).", "RPBE single point, with a search for lower electronic states, in the DFT code, 4 runs (107 to 108 atoms): 339 to 668 s each on 8 vCPUs (AMD EPYC, AMD EPYC 9755)."]}